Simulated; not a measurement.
{"formula": "Zr4Nb3", "space_group": "P2_1/m", "property": "Bader charges", "method": {"name": "r²SCAN, with Bader's analysis of the density", "program": "our DFT code", "known_error": "In our tests on over 100 crystals, our DFT code's and VASP's mean charges of an element differed by 0.01 e in the median, and by about 0.3 e at most, in perchlorates, where our DFT code's match a calculation with all the electrons."}, "notes": ["Sites are numbered by element in the order of the structure's list, and are given only where an element's atoms differ by 0.05 e or more.", "A Bader charge is not an oxidation state: in a salt it's usually smaller, and in an alloy it also counts how the atoms share the space.", "Our own script averages the atoms' charges, and gives any maximum of the density on a bond between two like atoms of a non-metal or metalloid to those atoms.", "Electrons between the atoms, as in an electride, count as an atom's unless the density has a maximum there."], "structure": {"cell": {"a": 7.544, "b": 4.812, "c": 8.6, "beta": 110.55}, "sites": [["Zr", "2e", 0.0801, 0.25, 0.0951], ["Zr", "2e", 0.3647, 0.25, 0.539], ["Zr", "2e", 0.8193, 0.25, 0.6882], ["Zr", "2e", 0.9156, 0.25, 0.3748], ["Nb", "2e", 0.2558, 0.25, 0.8428], ["Nb", "2e", 0.5008, 0.25, 0.2273], ["Nb", "2e", 0.6368, 0.25, 0.961]], "relaxed_in": "r²SCAN", "starting_structure": "a calculated one from the Open Quantum Materials Database"}, "values": {"mean_charges_e": {"Zr": 0.35, "Nb": -0.46}, "charges_of_unlike_sites_e": {"Zr1": 0.33, "Zr2": 0.54, "Zr3": 0.12, "Zr4": 0.41, "Nb1": -0.57, "Nb2": -0.6, "Nb3": -0.22}, "mean_basin_volumes_Å3": {"Zr": 20.2, "Nb": 21.8}}, "ground_state": {"method": "r²SCAN", "program": "our DFT code", "energy_above_hull_meV_per_atom": 107, "magnetic_order": "none"}, "run_times": {"this_property": ["Our DFT code, r²SCAN single point with Bader charges (14 atoms, 300 k-points): 26 s on 16 vCPUs (AMD EPYC)."]}}